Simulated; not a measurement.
{"formula": "WFeRh2", "space_group": "I4/mmm", "property": "electric field gradients and quadrupole couplings", "method": {"name": "r²SCAN", "program": "dft", "known_error": "In our tests on 74 crystals, none a known magnet or with a U, 83 quadrupole couplings lay typically 10% from the measured ones, but small ones can be far off, and in four salts with nearly degenerate d orbitals Fe's Mössbauer splittings were mostly 1.6 to 3 times too large."}, "notes": ["The gradients are for atoms at rest. Vzz is the tensor's principal value of largest size.", "Spin–orbit coupling is left out, which can move the gradients at and beside W. In our tests it moved some heavy elements' by next to nothing, and Bi's in Bi₂Se₃ by over half.", "We haven't compared a gradient at W with measurement, so the known error doesn't cover it.", "The gradients are those of the magnetic state, whose order, uneven filling of the orbitals or slight distortion can give a site a gradient or an asymmetry that the structure's symmetry forbids. Where it makes a site's atoms differ, the largest is given.", "The remaining notes are on the crystal's structure and ground state.", "r²SCAN puts the magnetic metals Cr, Fe and Co too low in energy beside many of their compounds, so one that has been made can seem unstable, most of all where that element is among its competing phases.", "r²SCAN can give a metal moments that are too large, or that the real one lacks, and can choose the wrong order."], "caution": "Some of these results are doubtful; see the notes after them.", "values": {"sites": {"W": {"Vzz_1e21_V_per_m2": -0.45, "asymmetry": 0.0}, "Fe": {"Vzz_1e21_V_per_m2": 3.09, "asymmetry": 0.0, "Vzz_axis": "along c"}, "Rh": {"Vzz_1e21_V_per_m2": 1.53, "asymmetry": 0.0}}}, "structure": {"cell": {"a": 3.849, "c": 7.444}, "sites": [["W", "2a", 0, 0, 0], ["Fe", "2b", 0, 0, 0.5], ["Rh", "4d", 0, 0.5, 0.25]], "relaxed_in": "r²SCAN", "starting_structure": "a calculated one from the Alexandria database"}, "ground_state": {"method": "r²SCAN", "program": "dft", "energy_above_hull_meV_per_atom": 55, "magnetic_order": "ferromagnetic"}, "notes_on_the_results": {"notes": ["By Löwdin's projections, Fe's d orbitals hold 6.57 electrons, and dxy + dx²−y² − (dxz + dyz)/2 − dz² is +0.16, with z along the axis of Vzz. These counts move charge from anions to cations, so they compare only between sites with like neighbours, and to about 0.03 electron. A positive imbalance makes Vzz more positive, but uneven p orbitals, which aren't counted, often outweigh it.", "At W and Rh, a coarser mesh of k-points may change the gradient by up to a quarter, or by 0.04 × 10²¹ V/m² where it is small."]}, "run_times": {"this_property": ["r²SCAN single point with electric field gradients, 2 runs (4 atoms, spin-polarised): 40 s (7,776 k-points) and 63 s (18,000 k-points) on 16 vCPUs (AMD EPYC).", "r²SCAN single point (4 atoms, 3,888 k-points, spin-polarised): 65 s on 4 vCPUs (AMD EPYC).", "Together these used 32 vCPU-minutes."]}}